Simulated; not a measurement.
{"formula": "Fe4Co", "space_group": "I4/mmm", "property": "optical response and colour of a metal", "method": {"name": "r²SCAN", "program": "dft", "known_error": "In our tests on 21 metals, its reflectance near 633 nm missed the measured one by 4 percentage points in the median, but by 19 to 28 in copper, TiN and AuAl₂, and in an earlier test by 38 in VN."}, "notes": ["The spectrum is that of independent particles, without local fields or spin–orbit coupling. The free electrons' damping isn't calculated, but taken as 0.1 eV. The transitions between bands are smeared by 0.1 eV, and their lifetimes, which would smooth peaks and dips, are left out.", "A reflectance is a flat surface's at normal incidence, and the colour is that of its mirror reflection in daylight. They and ε are means over polarisations. The film is free-standing and has that mean ε, and the sunlight is AM1.5G. The sphere is far smaller than the wavelength, and a value for a range is a mean over photon energy. The dip is the lowest clear local minimum from 390 to 750 nm, and its place is only rough.", "These are the figures of the magnetic order that is given, and can change much with that order. The plasma energy and colour can be far off if the moments are false.", "The lowest plasmon is taken as the first energy at which ε₁ rises through zero with an ε₂ under 2, or under 5 if that zero is sharp. The strongest peak of energy loss can lie far higher.", "The remaining notes are on the crystal's structure and ground state.", "r²SCAN can give a metal moments that are too large, or that the real one lacks, and can choose the wrong order."], "values": {"unscreened_plasma_energy_of_free_electrons_eV": 6.34, "least_unscreened_plasma_energy_over_polarisations_eV": 6.08, "polarisation_of_plasmon_and_onset": "none, as they are those of the mean ε", "lowest_plasmon_eV": 7.01, "interband_onset_eV": null, "reflectance_percent": {"450 nm": 50, "550 nm": 52, "633 nm": 55, "650 nm": 56}, "permittivity_at_633_nm": {"ε1": -1.7, "ε2": 20}, "dip_in_reflectance": {"wavelength_nm": 440, "reflectance_percent": 50}, "interband_ε2": {"0.5 eV": 18, "0.75 eV": 19, "1 eV": 24, "1.25 eV": 22, "1.5 eV": 20, "2 eV": 19, "3 eV": 17, "5 eV": 5.7}, "plasmonic_quality_−ε1/ε2_at_633_nm": 0.09, "colour_CIELAB": {"L*": 78, "a*": 1, "b*": 2, "C*": 2}, "sunlight_absorbed_by_an_opaque_piece_percent": 39, "daylight_through_a_10_nm_film_percent": 24, "width_of_hyperbolic_range_eV": 0.0, "absorption_of_a_small_sphere_in_water_um2_per_um3": {"400 to 700 nm": 14, "700 to 1350 nm": 5.9}, "mean_interband_ε2_from_800_to_2500_nm": 20}, "structure": {"cell": {"a": 2.835, "c": 14.357}, "sites": [["Fe", "4e", 0, 0, 0.2003], ["Fe", "4e", 0, 0, 0.4022], ["Co", "2a", 0, 0, 0]], "relaxed_in": "r²SCAN", "starting_structure": "a calculated one from the Alexandria database"}, "ground_state": {"method": "r²SCAN", "program": "dft", "energy_above_hull_meV_per_atom": 0, "magnetic_order": "ferromagnetic"}, "notes_on_the_results": {"notes": ["The free electrons' plasma energy is 6.34 eV (6.5 across c and 6.1 along c). The mean ε₁ first rises through zero at 2.25 eV, but with an ε₂ of 18 that is too damped to count as a plasmon. The lowest zero that is sharp, or has little loss, is the plasmon at 7.01 eV. By axis, the lowest plasmons are: 7.03 eV (a zero at 2.42 eV is too damped) across c and 6.98 eV (a zero at 2.11 eV is too damped) along c.", "Up to 8 eV, the mean ε₂ of the transitions between bands has local peaks of 24 at 1.0 eV and 6.2 at 7.7 eV. It is already over 1 at 0.3 eV, the lowest energy that is looked at, so no onset is given. A clear window, in which it stays under 1 just above the plasmon, is looked for only where the plasmon lies under 5 eV.", "At 633 nm, depending on the polarisation, it reflects 56% across c and 53% along c, a contrast of 3 points.", "The absorption of a small sphere of it in water has no strong, clear peak between 0.5 and 5 eV, but rises to 86 μm² per μm³ by 5 eV. The sphere's plasmon needs ε₁ near −3.5 and a small ε₂.", "From 2.11 eV to 2.42 eV, ε₁ is negative for one polarisation and positive for another, and that is the widest of several such stretches. But to count as hyperbolic it has to be larger in size than ε₂ in both, and no such range is 0.05 eV wide. Within that stretch it comes nearest at 2.22 eV, where ε is −0.68 + 18i across c and 0.73 + 18i along c."]}, "run_times": {"this_property": ["r²SCAN single point with independent-particle optics (5 atoms, 1,600 k-points, 45 empty bands, spin-polarised): 13 min on 4 vCPUs (AMD EPYC)."]}}